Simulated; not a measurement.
{"formula": "LiMn2F7", "space_group": "C2/c", "property": "relaxed structure and formation energy", "method": {"name": "r²SCAN+U (U = 1.7 eV on Mn)", "program": "dft", "known_error": "On oxides and halides with a U in our tests, it missed measured formation enthalpies by 0.03 eV per atom and volumes by 1% on average. Its competing phases and elements may have used any of our builds. Put on one zero, their energies agreed within 0.13 meV per atom in nine of ten, but about one magnetic run in fifty ended in another state."}, "notes": ["The hull is built from a list of measured and predicted phases of these elements, in the same method. Most of those were relaxed by a learned potential and then loosely by DFT, which in a few left the potential's cell as it was.", "The energies of the metals with a U, and of O₂, F₂ and Cl₂, each have a shift that is fitted to measured formation enthalpies.", "In our tests on fluorides of Cr and Co, the method favoured the metal's higher valence by about 0.2 eV per metal atom, which bears on the energy above the hull.", "A label such as F1 counts that element's sites, in the structure's order.", "The formation energy is relative to bcc Li, Mn's fitted energy and F₂'s fitted energy.", "In our tests on five chlorides and bromides, the gap in r²SCAN with a U was up to 1.5 eV too narrow. We have tested no fluoride, whose gap may be several eV too narrow.", "r²SCAN+U can choose the wrong magnetic order, or give one to a crystal that really has none."], "caution": "Some of these results are doubtful; see the notes after them.", "structure": {"cell": {"a": 16.83, "b": 4.736, "c": 5.66, "beta": 86.51}, "sites": [["Li", "4c", 0.25, 0.25, 0], ["Mn", "8f", 0.1047, 0.2427, 0.7083], ["F", "4e", 0, 0.5993, 0.25], ["F", "8f", 0.0721, 0.0568, 0.3941], ["F", "8f", 0.1403, 0.4462, 1.0284], ["F", "8f", 0.2062, 0.0974, 0.699]], "relaxed_in": "r²SCAN+U (U = 1.7 eV on Mn)", "before_relaxation": {"source": "a calculated one from the Materials Project", "space_group": "C2/c", "cell": {"a": 16.656, "b": 4.927, "c": 5.471, "beta": 90.27}, "sites": [["Li", "4c", 0.25, 0.25, 0], ["Mn", "8f", 0.1051, 0.2442, 0.7042], ["F", "4e", 0, 0.6091, 0.25], ["F", "8f", 0.073, 0.0837, 0.418], ["F", "8f", 0.1404, 0.4167, 0.9923], ["F", "8f", 0.2064, 0.0964, 0.6882]]}}, "values": {"formation_energy_eV_per_atom": -2.865, "energy_above_hull_meV_per_atom": 12, "band_gap_eV": 1.56, "gap_is_direct": false, "least_direct_gap_eV": 1.69, "density_g_per_cm3": 3.68, "volume_Å3_per_atom": 11.26, "magnetic_order": "ferromagnetic", "kind_of_order_is_decided_in_this_method": false, "net_moment_μB_per_formula_unit": 8.0, "dimensions_of_bonding": 3, "is_polar": false, "nearest_neighbours_Å": {"Mn–F": 1.83, "Li–F": 2.03}, "neighbours": {"Li": "6 F (2 at 2.03, 2 at 2.07 and 2 at 2.10 Å) [LiF₆ octahedron, angles 82 to 98°]", "Mn": "6 F at 1.83 to 2.17 Å [MnF₆ octahedron, uneven bonds, angles 84 to 96°]", "F1": "2 Mn at 1.92 Å (134° apart)", "F2": "2 Mn at 1.83 and 2.09 Å (137° apart)", "F3": "2 Mn at 1.87 and 2.17 Å and 1 Li at 2.07 Å", "F4": "1 Mn at 1.84 Å and 2 Li at 2.03 and 2.10 Å"}, "shortest_distances_of_other_pairs_Å": {"Li–Mn": 3.03, "Mn–Mn": 3.53, "Li–Li": 3.69}, "lowest_mixture_of_other_formulas": [{"formula": "LiMnF4", "space_group": "P2_1/c", "share_of_atoms": 0.6, "formation_energy_eV_per_atom": -2.945, "structure_is_by_analogy": true}, {"formula": "MnF3", "space_group": "C2/c", "share_of_atoms": 0.4, "formation_energy_eV_per_atom": -2.774, "structure_is_from": "the Materials Project"}], "energy_above_that_mixture_meV_per_atom": 12}, "notes_on_the_results": {"notes": ["A learned potential took the first steps in at least one of the crystal's relaxations, and DFT finished the one that gave this structure. The crystal may be unstable against a distortion of lower symmetry.", "Through its 6 F, Li shares edges with 2 Mn, and corners with 4 Li (Li–F–Li 126°) and 4 Mn. Through its 6 F, Mn shares an edge with 1 Li, and corners with 2 Li and 5 Mn (Mn–F–Mn 134 to 137°).", "Another structure of this formula, one from the Materials Project in space group P2_1, lies 7 meV per atom above the crystal.", "The magnetic order is undecided, since the lowest states are too close to rank with confidence.", "The gap depends on the order: in r²SCAN+U and on the same k-points, another state, with opposed spins and no net moment, has a gap that is 0.05 eV wider.", "Occupations of the d shells' natural orbitals, out of 1 for each spin, with U = 1.7 eV on Mn: Mn, majority 1.00, 0.99 × 2, 0.97, 0.38 and minority 0.21, 0.11, 0.08, 0.06, 0.05.", "The electrons with a U may settle in several states, and this is the lowest that a search found in this cell.", "The band gap is indirect, from the zone-boundary point k = (1, 0, 0) to a point near k = (0, 0.43, 0). Both edges of the gap belong to the majority spin. The least direct gap within one spin lies at the zone-boundary point k = (1, 0, 0). Here k is in the reciprocal axes of the conventional cell.", "The search for the ground state also went on from the structure and moments of another calculation of this crystal, which had ended lower than its usual starts, and whose times aren't counted here. That calculation began from its own structure, in space group C2/c, which may have been a measured one."]}, "run_times": {"relaxation_and_ground_state": ["r²SCAN+U single point, 25 runs (spin-polarised): from 6 s (20 atoms, 24 k-points, light settings) to 97 s (40 atoms, 144 k-points) on 4 vCPUs, summing to 12 min.", "r²SCAN+U single point (80 atoms, 72 k-points, spin-polarised): 95 s on 16 vCPUs (AMD EPYC 9R45).", "r²SCAN+U single point (40 atoms, 144 k-points, spin-polarised): 5 s on one H100 GPU.", "r²SCAN+U search for the lowest filling of the orbitals, 2 runs (20 atoms, 15 k-points, spin-polarised, light settings): 13 to 26 s each on 4 vCPUs (Intel Xeon).", "r²SCAN+U search for the lowest filling of the orbitals (20 atoms, 15 k-points, spin-polarised, light settings): 21 s on 16 vCPUs (Intel Xeon).", "r²SCAN+U relaxation (20 atoms, 36 k-points, spin-polarised, 9 steps): 28 s on 4 vCPUs (Intel Xeon 6975P-C).", "r²SCAN+U relaxation (80 atoms, 12 k-points, spin-polarised, 7 steps): 97 s on 16 vCPUs (Intel Xeon).", "r²SCAN+U relaxation (40 atoms, 24 k-points, spin-polarised, 6 steps): 5 s on one H100 GPU.", "r²SCAN+U single point, 15 runs (spin-polarised): from 4 s (20 atoms, 25 k-points, light settings) to 2.9 min (40 atoms, 96 k-points) on 16 vCPUs (Intel Xeon), summing to 8.3 min.", "r²SCAN+U relaxation, 4 runs (spin-polarised): from 22 s (40 atoms, 24 k-points, 6 steps) to 35 s (20 atoms, 36 k-points, 2 steps) on 16 vCPUs (Intel Xeon), summing to 1.9 min.", "r²SCAN+U single point with band energies, 2 runs (20 atoms, 196 k-points, spin-polarised): 18 s (bands at 14 k-points) and 56 s (bands at 90 k-points) on 16 vCPUs (Intel Xeon).", "Together these used 4.9 vCPU-hours and 10 s of an H100."]}}